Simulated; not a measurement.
{"formula": "Ce3Au3Sb4", "space_group": "I-43d", "property": "band gap and magnetic moments under pressure", "method": {"name": "r²SCAN+rVV10, from cells of slightly less and more volume with the shape and atoms relaxed, at 0 K", "program": "dft", "known_error": "In our tests of r²SCAN on nine mostly stiff crystals without moments, the gap's dE/d ln V was on average 1.0 eV from the measured one and its dE/dP 7 meV per GPa, though a soft crystal's error per GPa can be many times that, and those tests say nothing of a magnet's slopes."}, "notes": ["The slopes leave out spin–orbit coupling, which can change them.", "The remaining notes are on the crystal's structure and ground state.", "r²SCAN leaves the 4f electron of trivalent Ce at the Fermi level, which can make an insulator a metal. A partly filled 4f shell has several states in r²SCAN, and a calculation can end in one that is up to 0.1 eV per atom above the lowest.", "In our tests on intermetallic compounds and pnictides of trivalent Ce, HSE06 narrowed the gap in over a third, and widened it in most others. So the gap in r²SCAN+rVV10 can be too wide as well as too narrow.", "r²SCAN+rVV10 can choose the wrong magnetic order, or give one to a crystal that really has none."], "caution": "Some of these results are doubtful; see the notes after them.", "values": {"gap_slope_with_pressure_meV_per_GPa": null, "gap_slope_with_log_volume_eV": null, "least_direct_gap_slope_with_log_volume_eV": null, "log_moment_slope_with_log_volume": null, "hydrostatic_bulk_modulus_GPa": null}, "structure": {"cell": {"a": 10.081}, "sites": [["Ce", "12a", 0.375, 0, 0.25], ["Au", "12b", 0.875, 0, 0.25], ["Sb", "16c", 0.0854, 0.0854, 0.0854]], "relaxed_in": "r²SCAN+rVV10", "starting_structure": "a calculated one from the Open Quantum Materials Database"}, "ground_state": {"method": "r²SCAN+rVV10", "program": "dft", "energy_above_hull_meV_per_atom": 0, "band_gap_eV": 0.39, "band_gap_with_spin_orbit_eV": 0.35, "magnetic_order": "ferrimagnetic", "kind_of_order_is_decided_in_this_method": false}, "notes_on_the_results": {"notes": ["Under pressure the cell's shape doesn't follow smoothly, so the numbers that follow may be far off, and don't count as results. With 1% less and more volume (steps of 0.01 in ln V), and the shape and atoms relaxed, in the same magnetic order, the pressure changes by +0.84 and −0.80 GPa, which is a bulk modulus of 81.8 GPa. The r²SCAN+rVV10 gap changes by −10 meV when squeezed and by +39 meV when stretched. Those make no single slope, as the top of the valence bands moves to another k-point when stretched. The squeezed side alone gives a dE/d ln V of 1.05 eV and the stretched side 3.86, and neither counts as a result. The least direct gap changes by −6 meV when squeezed and by +5 meV when stretched, so its dE/d ln V is 0.55 eV and its dE/dP is −6.7 meV per GPa. The integral of the spin density's size, which is 0.33 μB per atom, changes by −0.26% when squeezed and by +0.28% when stretched, so d ln m/d ln V is 0.27. The net moment doesn't change.", "Its elastic constants didn't settle whether the structure is mechanically stable, and these results are for it with its symmetry kept.", "The remaining notes are on the crystal's structure and ground state.", "The magnetic order is undecided, since the states that were compared may fill their orbitals differently.", "The ground state's band edges weren't searched for again with spin–orbit coupling, so its gap with that may be too wide."]}, "run_times": {"this_property": ["r²SCAN+rVV10 relaxation in a fixed cell, with its SCF unconverged, 9 runs (20 atoms, 72 k-points, spin-polarised): 10 to 17 min each on 16 vCPUs (AMD EPYC), summing to 1.9 h.", "r²SCAN+rVV10 relaxation in a fixed cell, 9 runs (20 atoms, 72 k-points, spin-polarised): from 34 min (4 steps) to 2.0 h (10 steps) on 32 vCPUs (AMD EPYC), summing to 11 h.", "r²SCAN+rVV10 single point with band energies, 3 runs (20 atoms, 72 k-points, spin-polarised): from 28 min to 71 min (both of those: bands at 38 k-points) on 16 vCPUs (AMD EPYC), summing to 2.2 h.", "Together these used 414 vCPU-hours."]}}